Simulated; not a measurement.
{"formula": "Ni3Au2Zn4", "space_group": "C2/m", "property": "Mössbauer parameters", "of": {"nucleus": "197Au"}, "method": {"name": "r²SCAN", "program": "dft", "known_error": "Those of linear gold(I) were 11 to 38% too small, and those of square-planar gold(III) up to 1.9 mm/s off, most of all where the measured one is near zero."}, "notes": ["Spin–orbit coupling is left out, which can move the gradients at and beside Au. In our tests it moved some heavy elements' by next to nothing, and Bi's in Bi₂Se₃ by over half.", "The line was fitted to shifts from −1.47 to +2.45 mm/s, so one outside that range may be further off."], "values": {"sites": {"Au": {"isomer_shift_mm_per_s": null, "quadrupole_splitting_mm_per_s": 1.38, "Vzz_1e21_V_per_m2": 12.7, "asymmetry": 0.42, "Vzz_axis": "at 36° to its shortest bond (to Zn)"}}}, "structure": {"cell": {"a": 8.096, "b": 3.829, "c": 7.917, "beta": 104.33}, "sites": [["Ni", "2a", 0, 0, 0], ["Ni", "4i", 0.3388, 0, 0.4397], ["Au", "4i", 0.3294, 0, 0.7766], ["Zn", "4i", 0.0142, 0, 0.3495], ["Zn", "4i", 0.3379, 0, 0.1127]], "relaxed_in": "r²SCAN", "starting_structure": "a calculated one from the Alexandria database"}, "ground_state": {"method": "r²SCAN", "program": "dft", "energy_above_hull_meV_per_atom": 66, "magnetic_order": "none"}, "notes_on_the_results": {"notes": ["The parameters are for atoms at rest. Velocities are for the γ ray of 77.3 keV. The splitting has the sign of eQVzz, for the ground level's tabulated quadrupole moment Q of +547 mb (Stone, IAEA, INDC(NDS)-0833, 2021).", "At Au the isomer shift comes out as +2.70 mm/s.", "By Löwdin's projections in the DFT code, Au's d orbitals hold 9.73 electrons, and dxy + dx²−y² − (dxz + dyz)/2 − dz² is 0.00, with z along the axis of Vzz. These counts move charge from anions to cations, so they compare only between sites with like neighbours, and to about 0.03 electron. A positive imbalance makes Vzz more positive, but uneven p orbitals, which aren't counted, often outweigh it.", "The isomer shift is against a source in Pt, from the density at the nucleus by a straight line that is fitted to the measured shifts of 12 sites. It misses those by nearly a fifth of their range, so the shift isn't given as a value."]}, "run_times": {"this_property": ["r²SCAN single point with electric field gradients (9 atoms, 3,388 k-points): 42 s on 16 vCPUs (Intel Xeon).", "r²SCAN single point with electric field gradients on a coarser k-mesh as a check (9 atoms, 1,600 k-points): 3.1 min on 4 vCPUs (Intel Xeon).", "r²SCAN single point (9 atoms, 768 k-points): 25 s on 16 vCPUs (AMD EPYC).", "Together these used 30 vCPU-minutes."]}}